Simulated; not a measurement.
{"material": "amorphous Ni₆₁Si₃₃Ta₆", "nominal_atomic_percent": {"Ni": 61.0, "Si": 33.0, "Ta": 6.0}, "how_its_cells_were_made": "The learned potential PET-MAD-S 1.6 cooled 6 melts of about 100 atoms (starting temperature 1700 to 1900 K) at 18 to 20 K/ps, with its pressure corrected to DFT's, to 45% of their starting temperature, and then to 300 K in a few ps. VASP, in r²SCAN at one k-point, without spin, then relaxed each glass's atoms and volume at 0 K. So fast a quench leaves more disorder than a real glass has, and the composition may really crystallise or unmix.", "cell": "Number 2 of 6. One cell's values scatter about the glass's.", "atoms_in_the_cell": {"Ni": 61, "Si": 33, "Ta": 6}, "structure": {"method": "A learned potential's quench, relaxed in r²SCAN by VASP.", "cubic_cell_side_angstrom": 10.454, "positions_angstrom": {"Ni": [[7.79, 6.1, 5.14], [9.0, 4.16, 6.33], [5.27, 7.81, 4.12], [10.28, 1.48, 9.4], [10.15, 1.03, 4.02], [1.89, 10.27, 3.54], [1.41, 6.84, 6.65], [2.07, 7.48, 9.69], [9.84, 5.54, 8.08], [6.0, 9.96, 6.19], [3.97, 9.3, 2.46], [9.03, 6.13, 1.21], [10.37, 2.16, 6.74], [6.11, 4.84, 3.61], [7.21, 5.4, 7.52], [7.3, 0.51, 1.49], [2.36, 3.3, 4.68], [3.75, 2.5, 0.95], [7.12, 3.0, 2.17], [9.79, 7.07, 3.5], [6.05, 10.14, 3.71], [3.99, 3.73, 9.35], [8.38, 3.16, 4.27], [0.92, 4.41, 6.49], [2.81, 6.45, 1.39], [1.79, 9.15, 5.65], [6.86, 9.13, 10.1], [7.85, 9.18, 7.88], [4.96, 0.11, 0.35], [7.68, 1.87, 6.33], [4.49, 8.05, 0.24], [6.12, 7.61, 6.71], [0.4, 7.78, 1.35], [3.63, 7.44, 5.85], [10.12, 3.55, 2.54], [6.64, 6.74, 0.62], [6.71, 0.87, 8.28], [4.64, 5.41, 7.54], [10.08, 4.21, 10.44], [7.34, 7.18, 2.91], [2.52, 0.53, 1.25], [1.17, 5.39, 4.23], [6.13, 4.88, 9.51], [6.06, 2.17, 4.27], [4.91, 4.64, 1.24], [3.58, 10.41, 6.85], [3.69, 5.63, 3.8], [2.28, 4.1, 2.32], [3.8, 1.33, 4.52], [1.03, 2.45, 0.82], [10.15, 8.75, 6.84], [2.14, 5.26, 8.49], [4.02, 7.7, 8.21], [8.49, 10.18, 5.49], [8.52, 9.42, 3.13], [3.02, 9.81, 9.43], [1.28, 0.36, 7.72], [8.52, 7.24, 9.47], [4.61, 3.75, 5.5], [5.84, 3.2, 7.78], [4.35, 1.35, 8.77]], "Si": [[1.66, 1.07, 5.51], [1.95, 8.66, 7.79], [8.6, 8.39, 1.11], [6.2, 7.15, 8.9], [6.13, 8.9, 1.79], [8.33, 5.05, 3.06], [0.63, 5.64, 2.07], [5.06, 1.17, 2.33], [4.98, 6.7, 2.2], [7.37, 8.37, 4.9], [4.03, 5.97, 9.8], [6.84, 3.91, 5.77], [3.91, 9.5, 4.76], [5.22, 9.58, 8.43], [9.25, 0.43, 7.53], [5.23, 1.59, 6.39], [2.23, 1.5, 9.61], [2.29, 8.84, 1.03], [8.47, 7.21, 7.15], [1.62, 1.96, 2.91], [8.28, 0.45, 9.86], [10.37, 9.16, 4.4], [10.03, 6.21, 5.62], [7.67, 4.51, 0.55], [2.91, 5.25, 6.01], [5.37, 5.94, 5.45], [0.18, 6.4, 9.94], [7.92, 1.1, 3.62], [8.93, 2.32, 0.84], [2.22, 4.34, 0.14], [0.63, 3.47, 8.52], [4.33, 3.37, 3.16], [0.07, 3.26, 4.76]], "Ta": [[6.11, 2.4, 10.36], [10.34, 0.08, 1.48], [8.3, 3.2, 8.55], [2.06, 7.63, 3.65], [10.32, 9.15, 9.43], [2.89, 2.73, 7.24]]}}, "density": {"method": "The volume that VASP's r²SCAN gave after the learned potential's quench.", "known_error": "Against 31 measured amorphous metals it was 3% high on average, and its root-mean-square error in a change was 9%.", "g_per_cm3": 8.13}, "resistivity": {"method": "Calculated by the Kubo–Greenwood formula, in r²SCAN without spin, by our plane-wave PAW DFT code, at 500 eV on a shifted 3×3×3 mesh. The formula's delta function is broadened to a half-width of 0.1 eV at 1/e of its height. The conductivity is averaged over the axes. The structure is VASP's relaxed one, with no thermal motion, so the temperature enters only by the Fermi function. Spin–orbit coupling, localisation beyond the cell, and a real sample's impurities, voids and surfaces are left out.", "known_error": "It narrowly missed our bar on 93 measured amorphous metals with under 40% of Mn, Fe and Co. It was about 10% low on average, and the root-mean-square error of the logarithm was 26% (32% among films), against 53% for one constant. By a split made afterwards, the 71 that are based on transition metals give 21% against 28%, with 83% of clearly different pairs in the right order, where our bar is 85%. All ten that measure over 300 µΩ cm came out at 0.4 to 0.7 of that. Only one of the 93 held nitrogen, and none was a boride or phosphide of an early transition metal.", "cautions": ["Some of these results are doubtful; see the notes after them."], "at_300_k_microohm_cm": 186.0, "at_other_broadenings_microohm_cm": {"0.05 eV": 209.0, "0.2 eV": 182.0, "0.4 eV": 172.0}, "notes_on_the_results": {"cautions": ["In this cell, the program found no broadening at which the conductivity is level at 300 K.", "Among the checked alloys that were calculated at 100 to 200 µΩ cm, one constant did as well as this method (22%), so a small difference from another such alloy may not be real."]}}, "density_of_states": {"method": "Our sums over the same levels, in r²SCAN without spin, by our plane-wave PAW DFT code, each broadened by exp(−x²/s²) with s = 0.15 eV, and counting both spins.", "known_error": "It wasn't checked against measurements. A measured Sommerfeld coefficient is larger than the bare one, by the electrons' coupling to vibrations and spins.", "at_the_fermi_level_per_ev_and_atom": 0.46}, "run_times": ["r²SCAN ground state and Kubo–Greenwood sums in our DFT code (100 atoms): 157 s on 16 vCPUs (AMD EPYC)."]}